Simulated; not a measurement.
{"formula": "Ba4SnTe5", "space_group": "I4", "property": "Raman spectrum", "method": {"name": "harmonic modes at Γ, from force constants by displacements in r²SCAN+rVV10, and Born charges and Raman tensors by perturbation theory in r²SCAN, with Placzek's formula for a powder's areas at 532 nm and 300 K, off resonance", "program": "The DFT code, with our own scripts for the modes, their symmetries and their areas", "known_error": "In our tests on 40 insulators, half of 110 measured Raman lines were met within 1.4%, and nine in ten within 7%; the line of largest area was the one that is measured strongest in 8 of 10 crystals (whose spectra we took from memory), and no efficiency was set against a measured one."}, "notes": ["Strongest means of largest area. Widths aren't calculated, and a narrow line may stand taller.", "Only a few kinds of bond are examined in naming a mode's motion, so it may also stretch others.", "Stability away from Γ wasn't calculated.", "The values leave out spin–orbit coupling.", "The remaining notes are on the crystal's structure and ground state.", "The gap in r²SCAN+rVV10 is typically 20 to 30% too narrow, by our tests.", "With spin–orbit coupling a gap in r²SCAN+rVV10 is usually too narrow, so it needn't be nearer the real one than the gap without."], "caution": "Some of these results are doubtful; see the notes after them.", "structure": {"cell": {"a": 10.909, "c": 6.965}, "sites": [["Ba", "8c", 0.098, 0.2999, 0], ["Sn", "2a", 0, 0, 0.471], ["Te", "2a", 0, 0, 0.0463], ["Te", "8c", 0.0964, 0.2888, 0.4989]], "relaxed_in": "r²SCAN+rVV10", "starting_structure": "a calculated one from the Alexandria database"}, "values": {"lines_allowed_by_symmetry": 20, "strongest_line_cm-1": 119, "strongest_line_percent_of_area": 59, "strongest_line_efficiency_1e-9_per_cm_per_sr": 4100, "total_efficiency_1e-9_per_cm_per_sr": 6900, "lines": [{"frequency_cm-1": 42, "symmetry": "E", "area_percent_of_strongest": null, "kinetic_energy_and_motion": "Sn 61%, Te 27%; stretches Sn–Te antisymmetrically"}, {"frequency_cm-1": 44, "symmetry": "A", "area_percent_of_strongest": null, "kinetic_energy_and_motion": "Te 56%, Sn 30%; bends SnTe₅ groups"}, {"frequency_cm-1": 48, "symmetry": "B", "area_percent_of_strongest": null, "kinetic_energy_and_motion": "Ba 51%, Te 49%"}, {"frequency_cm-1": 49, "symmetry": "E", "area_percent_of_strongest": null, "kinetic_energy_and_motion": "Te 50%, Ba 48%"}, {"frequency_cm-1": 65, "symmetry": "A", "area_percent_of_strongest": 3, "kinetic_energy_and_motion": "Ba 64%, Te 35%"}, {"frequency_cm-1": 66, "symmetry": "B", "area_percent_of_strongest": 1, "kinetic_energy_and_motion": "Te 52%, Ba 48%"}, {"frequency_cm-1": 68, "symmetry": "E", "area_percent_of_strongest": "<1", "kinetic_energy_and_motion": "Te 61%, Ba 24%; bends SnTe₅ groups"}, {"frequency_cm-1": 74, "symmetry": "B", "area_percent_of_strongest": 1, "kinetic_energy_and_motion": "Te 66%, Ba 34%; stretches Sn–Te antisymmetrically"}, {"frequency_cm-1": 76, "symmetry": "A", "area_percent_of_strongest": 7, "kinetic_energy_and_motion": "Te 75%, Ba 24%"}, {"frequency_cm-1": 79, "symmetry": "E", "area_percent_of_strongest": 2, "kinetic_energy_and_motion": "Ba 50%, Te 40%"}, {"frequency_cm-1": 91, "symmetry": "A", "area_percent_of_strongest": "<1", "kinetic_energy_and_motion": "Te 51%, Ba 48%"}, {"frequency_cm-1": 96, "symmetry": "B", "area_percent_of_strongest": 3, "kinetic_energy_and_motion": "Ba 81%, Te 19%"}, {"frequency_cm-1": 102, "symmetry": "E", "area_percent_of_strongest": 3, "kinetic_energy_and_motion": "Te 67%, Ba 32%"}, {"frequency_cm-1": 105, "symmetry": "A", "area_percent_of_strongest": 9, "kinetic_energy_and_motion": "Te 56%, Ba 43%"}, {"frequency_cm-1": 108, "symmetry": "E", "area_percent_of_strongest": 8, "kinetic_energy_and_motion": "Te 51%, Ba 49%"}, {"frequency_cm-1": 108, "symmetry": "A", "area_percent_of_strongest": 11, "kinetic_energy_and_motion": "Ba 56%, Te 39%"}, {"frequency_cm-1": 108, "symmetry": "B", "area_percent_of_strongest": 5, "kinetic_energy_and_motion": "Te 62%, Ba 38%; bends SnTe₅ groups"}, {"frequency_cm-1": 109, "symmetry": "B", "area_percent_of_strongest": "<1", "kinetic_energy_and_motion": "Te 52%, Ba 48%"}, {"frequency_cm-1": 114, "symmetry": "E", "area_percent_of_strongest": 14, "kinetic_energy_and_motion": "Te 55%, Ba 43%"}, {"frequency_cm-1": 119, "symmetry": "A", "area_percent_of_strongest": 100, "kinetic_energy_and_motion": "Sn 53%, Te 38%; stretches Sn–Te"}], "optical_modes_by_where_symmetry_allows_them": {"Raman": "6B", "Raman and infrared": "7A + 7E"}, "mean_electronic_permittivity": 6.59}, "ground_state": {"method": "r²SCAN+rVV10", "program": "dft", "energy_above_hull_meV_per_atom": 34, "magnetic_order": "none"}, "notes_on_the_results": {"notes": ["Its lines under 50 cm⁻¹ aren't counted among the strongest, in the shares or in the efficiencies. They lie close to the laser's own line, and their areas go nearly as the inverse square of an unsure frequency. As calculated, and in percent of the strongest line above 50 cm⁻¹, those areas are 12 at 42, 1 at 44, under 1 at 48 and 6 at 49 cm⁻¹.", "In the vibration at 119 cm⁻¹, with the largest move of an atom taken as 0.1 Å, the first-order changes of length include 0.00 to +0.18 Å for Sn–Te (2.96 to 3.33 Å long, and changing most at 2.96) and −0.03 to +0.01 Å for Ba–Te (3.46 to 3.56 Å long, and changing most at 3.46).", "For the three strongest lines above 50 cm⁻¹, the sites with at least 15% of the kinetic energy are: Sn (53%) and Te1 (32%) in the A line at 119 cm⁻¹; Te1 (45%) and Ba (43%) in the E line at 114 cm⁻¹; Ba (56%) and Te2 (35%) in the A line at 108 cm⁻¹. An element's sites are numbered in the structure's order.", "With a least direct gap of only 2.10 eV in r²SCAN+rVV10, the Raman strengths are rough, and in our test a gap of 1.2 eV gave ZnO the wrong strongest line. They grow fast as a gap narrows, so any error in the gap shows in them, and a laser of 2.33 eV that is near the real gap, or above it, gives other strengths, by resonance.", "Polar modes are given at their transverse frequencies, with only the Raman area that is scattered within about 15 cm⁻¹ of those. Their longitudinal and oblique waves scatter at other frequencies, up to 145 cm⁻¹, and are left out of the lines, the total and the shares."]}, "run_times": {"this_property": ["r²SCAN+rVV10 finite-difference Γ-point phonons with their ground state (10 atoms, 45 k-points): 3.8 min on 16 vCPUs (Intel Xeon).", "r²SCAN DFPT permittivity and Born charges with their ground state (10 atoms, 45 k-points, 6×6×6 k-mesh for the density and further k-points of its own for the field's response): 66 s on 16 vCPUs (AMD EPYC).", "r²SCAN DFPT Raman tensors and χ⁽²⁾ with their ground state (10 atoms, 4×4×4 k-mesh, 8×8×8 k-mesh for the density and further k-points of its own for the field's response): 10 min on 16 vCPUs (Intel Xeon).", "Together these used 4.1 vCPU-hours."]}}